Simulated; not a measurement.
{"series": "Permittivity and gap: a (hkl) superlattice of anatase TiO₂ and SnO₂, with 1 and 1 planes of cations in turn, stress-free", "what_changes": "the layers' plane", "about": "These values are gathered from the members' own records, and the series may have further members that aren't given here. A pair of members is compared in the methods that have both. The methods disagree on it if two put it in opposite orders, each by more than any stated margin, and it's otherwise too close to tell if one is within that margin. Signs are counted likewise. A percentage is null where the mean size is within the margin. Agreement between methods doesn't show that they're right.", "quantities": [{"quantity": "1000 over the static permittivity normal to the layers", "methods_and_checks": ["DFT in VASP at 0 K, in small ordered cells, from structures that the learned potential PET-MAD proposed. Each functional has its own relaxations. A ferroelectric cell's permittivity is that of one frozen domain. So a dopant or strain that makes it more polar can lower it here, and yet raise it at room temperature, by bringing the Curie point nearer. No such permittivity has a check against measurements. Of the checks against measurements that bear on such cells, r²SCAN+rVV10 passed 1 and missed 2, as the members' records say. None was of a superlattice."], "members": [{"member": "(001)", "r²SCAN+rVV10": 73.7, "PBEsol": 72.8, "LDA": 75.4}, {"member": "(100)", "r²SCAN+rVV10": 15.4, "PBEsol": 13.4, "LDA": 19.9}], "agreement": {"margin": 0.7, "all methods": {"on_each_member's_sign": {"agree": 2, "disagree": 0}, "on_each_pair's_order": {"agree": 1, "disagree": 0}}, "PBEsol against r²SCAN+rVV10": {"on_each_member's_sign": {"agree": 2, "disagree": 0}, "on_each_pair's_order": {"agree": 1, "disagree": 0}, "mean_difference": -1.45, "mean_absolute_difference_as_percent_of_the_mean_size": 3.3, "mean_absolute_difference_in_changes_between_members_as_percent_of_their_mean_size": 1.9}, "LDA against r²SCAN+rVV10": {"on_each_member's_sign": {"agree": 2, "disagree": 0}, "on_each_pair's_order": {"agree": 1, "disagree": 0}, "mean_difference": 3.1, "mean_absolute_difference_as_percent_of_the_mean_size": 7.0, "mean_absolute_difference_in_changes_between_members_as_percent_of_their_mean_size": 4.8}}}, {"quantity": "1000 over the mean static permittivity", "methods_and_checks": ["DFT in VASP at 0 K, in small ordered cells, from structures that the learned potential PET-MAD proposed. Each functional has its own relaxations. A ferroelectric cell's permittivity is that of one frozen domain. So a dopant or strain that makes it more polar can lower it here, and yet raise it at room temperature, by bringing the Curie point nearer. No such permittivity has a check against measurements. Of the checks against measurements that bear on such cells, r²SCAN+rVV10 passed 1 and missed 2, as the members' records say. None was of a superlattice."], "members": [{"member": "(001)", "r²SCAN+rVV10": 20.8, "PBEsol": 19.3, "LDA": 28.4}, {"member": "(100)", "r²SCAN+rVV10": 19.7, "PBEsol": 15.5, "LDA": 24.6}], "agreement": {"margin": 0.4, "all methods": {"on_each_member's_sign": {"agree": 2, "disagree": 0}, "on_each_pair's_order": {"agree": 1, "disagree": 0}}, "PBEsol against r²SCAN+rVV10": {"on_each_member's_sign": {"agree": 2, "disagree": 0}, "on_each_pair's_order": {"agree": 1, "disagree": 0}, "mean_difference": -2.85, "mean_absolute_difference_as_percent_of_the_mean_size": 14.1, "mean_absolute_difference_in_changes_between_members_as_percent_of_their_mean_size": 245.5}, "LDA against r²SCAN+rVV10": {"on_each_member's_sign": {"agree": 2, "disagree": 0}, "on_each_pair's_order": {"agree": 1, "disagree": 0}, "mean_difference": 6.25, "mean_absolute_difference_as_percent_of_the_mean_size": 30.9, "mean_absolute_difference_in_changes_between_members_as_percent_of_their_mean_size": 245.5}}}, {"quantity": "the permittivity between fields of ±1 MV/cm normal to the layers", "methods_and_checks": ["DFT in VASP at 0 K, in small ordered cells, from structures that the learned potential PET-MAD proposed. Each functional has its own relaxations. Of the checks against measurements that bear on such cells, r²SCAN+rVV10 passed none and missed 1, as the members' records say. None was of a superlattice."], "members": [{"member": "(001)", "r²SCAN+rVV10": 13.6, "PBEsol": 13.7, "LDA": 13.3}, {"member": "(100)", "r²SCAN+rVV10": 59.9, "PBEsol": 66.4, "LDA": 48.9}], "agreement": {"margin": 1.5, "all methods": {"on_each_member's_sign": {"agree": 2, "disagree": 0}, "on_each_pair's_order": {"agree": 1, "disagree": 0}}, "PBEsol against r²SCAN+rVV10": {"on_each_member's_sign": {"agree": 2, "disagree": 0}, "on_each_pair's_order": {"agree": 1, "disagree": 0}, "mean_difference": 3.3, "mean_absolute_difference_as_percent_of_the_mean_size": 9.0, "mean_absolute_difference_in_changes_between_members_as_percent_of_their_mean_size": 13.8}, "LDA against r²SCAN+rVV10": {"on_each_member's_sign": {"agree": 2, "disagree": 0}, "on_each_pair's_order": {"agree": 1, "disagree": 0}, "mean_difference": -5.65, "mean_absolute_difference_as_percent_of_the_mean_size": 15.4, "mean_absolute_difference_in_changes_between_members_as_percent_of_their_mean_size": 23.1}}}, {"quantity": "the gap, in eV", "methods_and_checks": ["DFT in VASP at 0 K, in small ordered cells, from structures that the learned potential PET-MAD proposed. Each functional has its own relaxations, but for the hybrids and any G₀W₀, which are on the r²SCAN+rVV10 structures. Of the checks against measurements that bear on such cells, HSE06 passed 1 and missed none, as the members' records say. None was of a superlattice."], "members": [{"member": "(001)", "r²SCAN+rVV10": 2.77, "PBEsol": 2.41, "LDA": 2.42, "HSE06": 3.99, "dielectric-dependent hybrid": 4.13, "G₀W₀": 4.39}, {"member": "(100)", "r²SCAN+rVV10": 2.51, "PBEsol": 2.13, "LDA": 2.11, "HSE06": 3.65, "dielectric-dependent hybrid": 3.84}], "agreement": {"margin": 0.02, "all methods": {"on_each_member's_sign": {"agree": 2, "disagree": 0}, "on_each_pair's_order": {"agree": 1, "disagree": 0}}, "PBEsol against r²SCAN+rVV10": {"on_each_member's_sign": {"agree": 2, "disagree": 0}, "on_each_pair's_order": {"agree": 1, "disagree": 0}, "mean_difference": -0.37, "mean_absolute_difference_as_percent_of_the_mean_size": 14.0, "mean_absolute_difference_in_changes_between_members_as_percent_of_their_mean_size": 7.7}, "LDA against r²SCAN+rVV10": {"on_each_member's_sign": {"agree": 2, "disagree": 0}, "on_each_pair's_order": {"agree": 1, "disagree": 0}, "mean_difference": -0.375, "mean_absolute_difference_as_percent_of_the_mean_size": 14.2, "mean_absolute_difference_in_changes_between_members_as_percent_of_their_mean_size": 19.2}, "HSE06 against r²SCAN+rVV10": {"on_each_member's_sign": {"agree": 2, "disagree": 0}, "on_each_pair's_order": {"agree": 1, "disagree": 0}, "mean_difference": 1.18, "mean_absolute_difference_as_percent_of_the_mean_size": 44.7, "mean_absolute_difference_in_changes_between_members_as_percent_of_their_mean_size": 30.8}, "dielectric-dependent hybrid against r²SCAN+rVV10": {"on_each_member's_sign": {"agree": 2, "disagree": 0}, "on_each_pair's_order": {"agree": 1, "disagree": 0}, "mean_difference": 1.34, "mean_absolute_difference_as_percent_of_the_mean_size": 50.9, "mean_absolute_difference_in_changes_between_members_as_percent_of_their_mean_size": 11.5}}}]}